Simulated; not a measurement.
{"formula": "LiAlSi2O6", "space_group": "C2/c", "property": "the elastic constants, and the bulk, shear and Young's moduli", "method": {"name": "small strains, starting from the crystal as relaxed in rVV10", "program": "VASP 6.6.1", "run_in": "rVV10", "as_run": ["VASP strained the relaxed crystal, in rVV10."], "in_general": "The cell is strained slightly along each independent direction, its atoms are relaxed, and the elastic constants are read from the stresses, in the ground state's own method and magnetic order. The moduli are Hill's means for a dense polycrystal at 0 K. They say how a perfect crystal gives at first, and nothing of when it yields or breaks. Our DFT code, VASP or ABINIT gives the forces and stresses, and our own scripts fit the constants to them. Outside our DFT code they also relax the atoms, and they correct VASP's stress for its cutoff."}, "notes": ["VASP strained the relaxed crystal, in rVV10."], "values": {"bulk_modulus_in_GPa": 137, "shear_modulus_in_GPa": 76, "Young's_modulus_in_GPa": 193}, "structure": {"cell": {"a": 9.602, "b": 8.459, "c": 5.277, "beta": 110.52}, "sites": [["Li", "4e", 0, 0.2282, 0.25], ["Al", "4e", 0, 0.5942, 0.25], ["Si", "8f", 0.206, 0.0936, 0.74], ["O", "8f", 0.1093, 0.4163, 0.1421], ["O", "8f", 0.1349, 0.2675, 0.6984], ["O", "8f", 0.1431, 0.0174, 0.4328]], "relaxed_in": "rVV10", "starting_structure": "a measured one from the Crystallography Open Database"}, "notes_on_the_results": {"notes": ["Elastic constants in GPa (atoms relaxed under strains of about 1%, x along a and y in the plane of a and b): C₁₁ = 212, C₁₂ = 88.7, C₁₃ = 103, C₂₂ = 210, C₂₃ = 88.6, C₃₃ = 261, C₄₄ = 95.1, C₅₅ = 95.8, C₆₆ = 70.9, C₁₅ = 33.3, C₂₅ = 2.5, C₃₅ = −14.2, C₄₆ = 2.5.", "A polycrystal, by Hill's mean: bulk modulus 137 GPa, shear modulus 76.2 GPa, Young's modulus 193 GPa, Poisson's ratio 0.26."]}, "run_times": {"this_calculation": ["The learned potential PET-OMat, finite-difference Hessian to precondition DFT's relaxation, 9 runs (20 atoms): 8 to 11 s each on 4 vCPUs (AMD EPYC), summing to 87 s.", "VASP, rVV10 relaxation in a fixed cell for the elastic constants, 9 runs (20 atoms, 96 k-points): from 1.9 min (2 steps) to 3.1 min (3 steps) on 32 vCPUs, summing to 23 min.", "Together these used 12 vCPU-hours."]}}